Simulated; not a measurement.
{"material": "amorphous Sc₀.₆Ge₀.₄O₁.₇ on 4H-SiC", "family": "amorphous insulators on GaN and silicon carbide", "design": {"channel": "4H-SiC", "host": "Sc", "guest": "Ge", "share": 0.4, "nitrogen": 0}, "what": "one cell of amorphous Sc₀.₆Ge₀.₄O₁.₇", "formula": "Sc24Ge16O68", "method": "Quenched from the melt with the learned potential PET-MAD, which also gave the vibrations, and relaxed with its cell in r²SCAN (our DFT code). The gap with vibrations is from one snapshot, so its difference from the gap at rest is noisy. A gap is at Γ. It passes over one filled level for every 20 anions, and up to as many empty ones that are spread over fewer than ten atoms. The optical permittivity is from r²SCAN in VASP.", "check_against_measurements": {"summary": "Barriers for holes were compared with 18 photoemission values from three groups, mostly of simple oxides on GaN. A change of insulator within one group's values was 0.63 eV off, against 1.03 eV for predicting no change, but among the metal oxides alone it was hardly better than predicting no change. Barriers for electrons failed the same check (1.6 eV off, no better than no change), and oxynitrides, the interface's own dipole and the other properties are unchecked.", "properties": {"barrier for holes": {"bar": "missed, with an error in a change of 0.63 eV, where 0.5 was allowed and predicting no change gives 1.03", "least_change_taken_as_resolved": "0.65 eV"}}, "failed": {"barrier for electrons": "an error in a change of 1.63 eV, against a bar of 0.50 and 1.60 for predicting no change"}}, "known_limit": "Against 12 measured cases on GaN and SiC, ten of this method's conduction edges were within about 0.8 eV, as often high as low. MgO's was about 3 eV too low, and that of an oxide of Al and Ti 1.5 eV too high. So a change in the barrier for electrons between insulators was no better than predicting none.", "caveats": ["By our own rule, a cell is partly crystallised if its cations' strongest Bragg peak is over half a perfect crystal's. Glassy ones have 0.15 to 0.4 of it, and some lie between.", "The hybrid's gaps of these glasses can miss those of real films by about 2 eV either way. Silica's is 9.9 eV against a measured 8.9 (Afanas'ev and Stesmans, 2000), and MgO's barriers on GaN are 2.3 eV for holes and 0.1 for electrons, against a measured 1.2 and 2.8 (Supardan and colleagues, 2019)."], "quench_ps": 14.4, "partly_crystallised": false, "density_g_cm3": 3.843, "optical_permittivity_zz": 3.413, "gap_ev": {"r2scan": 4.104, "hse06": 5.255, "dielectric_dependent_pbe0": 6.443, "dielectric_dependent_pbe0_with_vibrations": 6.139}, "cations": {"Ge": {"anions_around": 4.312, "median_bond_angstrom": 1.78}, "Sc": {"anions_around": 5.917, "median_bond_angstrom": 2.112}}, "largest_force_left_ev_angstrom": 0.032, "structure_from_learned_potential": {"lattice_angstrom": [[11.34, 0.0, 0.0], [0.0, 11.34, 0.0], [0.0, 0.0, 11.34]], "sites_fractional": [["O", 0.1668, 0.7183, 0.6054], ["O", 0.8443, 0.7178, 0.0782], ["O", 0.3854, 0.8142, 0.6957], ["O", 0.8464, 0.9516, 0.1587], ["O", 0.6209, 0.6202, 0.3924], ["O", 0.5501, 0.9908, 0.7882], ["Sc", 0.1488, 0.9839, 0.4726], ["Sc", 0.2663, 0.3273, 0.532], ["Sc", 0.5676, 0.5983, 0.5704], ["O", 0.232, 0.5893, 0.8248], ["Sc", 0.3127, 0.6427, 0.6681], ["O", 0.0771, 0.7243, 0.9651], ["O", 0.1435, 0.9442, 0.0893], ["Sc", 0.4044, 0.9914, 0.3019], ["Sc", 0.856, 0.1303, 0.1361], ["O", 0.2718, 0.1422, 0.4554], ["Ge", 0.0747, 0.1386, 0.6752], ["Sc", 0.6192, 0.1017, 0.6592], ["O", 0.2511, 0.3371, 0.1053], ["O", 0.3666, 0.3681, 0.8693], ["Ge", 0.1331, 0.0826, 0.1895], ["Ge", 0.6312, 0.7521, 0.3152], ["Sc", 0.4315, 0.8363, 0.5157], ["O", 0.7474, 0.5537, 0.5884], ["O", 0.882, 0.3747, 0.4614], ["O", 0.4685, 0.3493, 0.1674], ["Ge", 0.879, 0.0407, 0.8396], ["O", 0.823, 0.1519, 0.9365], ["O", 0.415, 0.6648, 0.5195], ["O", 0.2666, 0.5704, 0.067], ["Ge", 0.5237, 0.8434, 0.754], ["O", 0.0, 0.7738, 0.2396], ["O", 0.5789, 0.2258, 0.0119], ["O", 0.4953, 0.1514, 0.3303], ["Sc", 0.3829, 0.4403, 0.0343], ["O", 0.0336, 0.12, 0.5242], ["Ge", 0.2908, 0.9294, 0.0445], ["O", 0.9132, 0.2992, 0.2126], ["O", 0.9052, 0.7374, 0.6663], ["Ge", 0.6102, 0.2865, 0.1601], ["O", 0.3081, 0.4556, 0.6446], ["O", 0.6882, 0.1541, 0.1935], ["O", 0.5699, 0.4152, 0.5336], ["Sc", 0.7309, 0.4705, 0.4286], ["Sc", 0.8338, 0.579, 0.7357], ["Ge", 0.9975, 0.4589, 0.5233], ["Ge", 0.2151, 0.6638, 0.9599], ["O", 0.3834, 0.8772, 0.161], ["O", 0.4727, 0.0123, 0.5699], ["O", 0.3117, 0.7925, 0.9635], ["Sc", 0.737, 0.862, 0.0464], ["O", 0.2147, 0.0316, 0.6479], ["Sc", 0.483, 0.7672, 0.0516], ["Sc", 0.6889, 0.0945, 0.367], ["O", 0.7248, 0.637, 0.8483], ["O", 0.5431, 0.8699, 0.3654], ["O", 0.0338, 0.1433, 0.0838], ["O", 0.9871, 0.6049, 0.4729], ["O", 0.6041, 0.2266, 0.7721], ["O", 0.4974, 0.5888, 0.004], ["O", 0.6431, 0.3452, 0.3207], ["O", 0.0768, 0.3479, 0.8958], ["Sc", 0.3249, 0.2606, 0.2487], ["Ge", 0.3446, 0.0972, 0.5869], ["O", 0.7229, 0.3822, 0.0866], ["O", 0.1689, 0.2643, 0.6849], ["O", 0.7822, 0.0133, 0.7146], ["O", 0.3038, 0.9094, 0.4213], ["O", 0.9363, 0.2246, 0.7106], ["Sc", 0.5172, 0.0735, 0.9443], ["O", 0.8346, 0.4151, 0.8355], ["Ge", 0.5791, 0.5913, 0.87], ["Sc", 0.7019, 0.3018, 0.9014], ["O", 0.3859, 0.3469, 0.3991], ["O", 0.9776, 0.4754, 0.0774], ["Sc", 0.9071, 0.9271, 0.3374], ["O", 0.2912, 0.0871, 0.1963], ["O", 0.7602, 0.9579, 0.4607], ["O", 0.6185, 0.8014, 0.6317], ["O", 0.638, 0.1935, 0.504], ["Sc", 0.7914, 0.8722, 0.6062], ["O", 0.5497, 0.7629, 0.8818], ["O", 0.4928, 0.5789, 0.7338], ["Ge", 0.0237, 0.7291, 0.5637], ["O", 0.5823, 0.9385, 0.0307], ["Sc", 0.0804, 0.3258, 0.0891], ["O", 0.6206, 0.7469, 0.1627], ["O", 0.8277, 0.54, 0.2653], ["O", 0.1095, 0.376, 0.4605], ["O", 0.0009, 0.4704, 0.6825], ["O", 0.349, 0.0392, 0.9588], ["Sc", 0.4837, 0.3722, 0.732], ["Ge", 0.9644, 0.3502, 0.7907], ["Sc", 0.9896, 0.2338, 0.3829], ["Ge", 0.8561, 0.4305, 0.1535], ["O", 0.1314, 0.2305, 0.268], ["Ge", 0.5323, 0.2939, 0.429], ["O", 0.9961, 0.8665, 0.4937], ["O", 0.4077, 0.2327, 0.6302], ["O", 0.789, 0.7716, 0.3296], ["O", 0.5967, 0.4338, 0.8596], ["O", 0.0256, 0.0345, 0.7847], ["Sc", 0.2192, 0.4076, 0.7943], ["Ge", 0.8748, 0.6868, 0.2255], ["O", 0.0754, 0.0025, 0.3099], ["Sc", 0.9943, 0.8362, 0.0565], ["O", 0.8677, 0.11, 0.3282], ["O", 0.8699, 0.9118, 0.9287]]}, "structure_after_r2scan": {"lattice_angstrom": [[11.428, -0.08, -0.023], [-0.08, 11.232, 0.085], [-0.023, 0.085, 11.206]], "sites_fractional": [["O", 0.1599, 0.7106, 0.612], ["O", 0.8375, 0.7182, 0.0789], ["O", 0.3777, 0.8118, 0.6969], ["O", 0.8821, 0.9579, 0.1578], ["O", 0.6183, 0.623, 0.3924], ["O", 0.5461, 0.9847, 0.7871], ["Sc", 0.1477, 0.9829, 0.4729], ["Sc", 0.2634, 0.3296, 0.5322], ["Sc", 0.5624, 0.6008, 0.5685], ["O", 0.2351, 0.5782, 0.8381], ["Sc", 0.3078, 0.6392, 0.6711], ["O", 0.0734, 0.7136, 0.9809], ["O", 0.1468, 0.9477, 0.0814], ["Sc", 0.4044, 0.9904, 0.2941], ["Sc", 0.8539, 0.1251, 0.1303], ["O", 0.2686, 0.1474, 0.4555], ["Ge", 0.0735, 0.1379, 0.6766], ["Sc", 0.6176, 0.0959, 0.6597], ["O", 0.2493, 0.3547, 0.1082], ["O", 0.3846, 0.3645, 0.8711], ["Ge", 0.132, 0.0818, 0.1843], ["Ge", 0.6239, 0.7533, 0.305], ["Sc", 0.4278, 0.837, 0.514], ["O", 0.7419, 0.5562, 0.5928], ["O", 0.8788, 0.3744, 0.4625], ["O", 0.4676, 0.3437, 0.1701], ["Ge", 0.875, 0.0364, 0.8396], ["O", 0.8251, 0.1524, 0.9329], ["O", 0.4086, 0.6631, 0.52], ["O", 0.3058, 0.6025, 0.0721], ["Ge", 0.5134, 0.8374, 0.7601], ["O", 0.9976, 0.7696, 0.2444], ["O", 0.5829, 0.2401, 0.0104], ["O", 0.492, 0.152, 0.3338], ["Sc", 0.3905, 0.4343, 0.0364], ["O", 0.0338, 0.1193, 0.5245], ["Ge", 0.2943, 0.9349, 0.0353], ["O", 0.9129, 0.2991, 0.2123], ["O", 0.9013, 0.7331, 0.6703], ["Ge", 0.613, 0.2908, 0.162], ["O", 0.3104, 0.4536, 0.6495], ["O", 0.6885, 0.1574, 0.197], ["O", 0.5664, 0.4143, 0.5382], ["Sc", 0.729, 0.4722, 0.4326], ["Sc", 0.8266, 0.5754, 0.7428], ["Ge", 0.9941, 0.4604, 0.5223], ["Ge", 0.2119, 0.6677, 0.9625], ["O", 0.3855, 0.876, 0.1513], ["O", 0.4692, 0.0117, 0.5682], ["O", 0.3037, 0.8008, 0.9482], ["Sc", 0.7117, 0.8178, 0.9932], ["O", 0.2141, 0.0301, 0.6494], ["Sc", 0.4453, 0.7234, 0.0604], ["Sc", 0.6888, 0.0949, 0.3704], ["O", 0.7245, 0.6614, 0.8562], ["O", 0.5381, 0.8693, 0.361], ["O", 0.0343, 0.1486, 0.08], ["O", 0.9797, 0.6076, 0.4709], ["O", 0.6039, 0.2173, 0.7796], ["O", 0.5193, 0.5613, 0.0029], ["O", 0.6392, 0.3506, 0.3222], ["O", 0.084, 0.3494, 0.8994], ["Sc", 0.32, 0.2623, 0.2534], ["Ge", 0.3431, 0.0965, 0.5863], ["O", 0.7261, 0.3885, 0.0865], ["O", 0.1723, 0.2617, 0.688], ["O", 0.7782, 0.0116, 0.7142], ["O", 0.3024, 0.9117, 0.418], ["O", 0.9413, 0.2304, 0.7104], ["Sc", 0.5359, 0.079, 0.9417], ["O", 0.8487, 0.4188, 0.8498], ["Ge", 0.5855, 0.5884, 0.865], ["Sc", 0.7097, 0.3037, 0.9006], ["O", 0.3855, 0.3509, 0.4006], ["O", 0.9821, 0.4815, 0.0839], ["Sc", 0.9078, 0.9291, 0.3355], ["O", 0.2894, 0.0905, 0.1949], ["O", 0.7533, 0.955, 0.466], ["O", 0.6102, 0.7965, 0.6381], ["O", 0.6363, 0.1949, 0.5066], ["Sc", 0.7846, 0.8659, 0.6102], ["O", 0.5396, 0.7636, 0.8984], ["O", 0.4892, 0.5865, 0.7374], ["Ge", 0.019, 0.7273, 0.5671], ["O", 0.6325, 0.9638, 0.0211], ["Sc", 0.0794, 0.3295, 0.0948], ["O", 0.5988, 0.739, 0.1531], ["O", 0.8246, 0.5401, 0.2689], ["O", 0.1071, 0.3798, 0.4623], ["O", 0.996, 0.4762, 0.6818], ["O", 0.3655, 0.0468, 0.9597], ["Sc", 0.4922, 0.3671, 0.7254], ["Ge", 0.9723, 0.3544, 0.7934], ["Sc", 0.9876, 0.2335, 0.3812], ["Ge", 0.8584, 0.4336, 0.1556], ["O", 0.1309, 0.2333, 0.2662], ["Ge", 0.5291, 0.2927, 0.4296], ["O", 0.9962, 0.8663, 0.496], ["O", 0.4085, 0.2324, 0.6288], ["O", 0.7789, 0.7793, 0.3189], ["O", 0.6284, 0.4419, 0.8217], ["O", 0.0209, 0.0319, 0.7853], ["Sc", 0.2315, 0.3951, 0.8023], ["Ge", 0.87, 0.6887, 0.2275], ["O", 0.0768, 0.0041, 0.3099], ["Sc", 0.9857, 0.841, 0.0583], ["O", 0.8651, 0.1092, 0.333], ["O", 0.8656, 0.9007, 0.9211]]}, "run_times": ["r²SCAN and HSE06 on the channel's crystal in our DFT code (8 atoms): 8 s on 16 vCPUs (Intel Xeon).", "melt, quench and vibrations of the glass with PET-MAD, 6 runs (108 atoms): 960 to 2,098 s each on 4 vCPUs (AMD EPYC, Intel Xeon).", "r²SCAN relaxation of the glass in our DFT code, 6 runs (108 atoms): 182 to 1,294 s each on 16 vCPUs (Intel Xeon).", "levels of the glass in our DFT code, once with HSE06 and twice with dielectric-dependent PBE0, 6 runs (108 atoms): 480 to 925 s each on 16 vCPUs (Intel Xeon).", "melt and quench of the insulator on the channel with PET-MAD, 10 runs (288 atoms): 1,098 to 3,209 s each on 16 vCPUs (AMD EPYC).", "r²SCAN relaxation of the stack in our DFT code, 10 runs (384 atoms): 217 to 687 s each on 16 vCPUs (Intel Xeon)."]}